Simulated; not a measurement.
{"fragment": "Ti(HCl)Cp(NH)", "formula": "TiC5H7NCl", "abbreviations": {"Cp": "cyclopentadienyl, C5H5"}, "face": "TiN(100)", "about": "Part of a network of reactions for the thermal atomic layer deposition of TiN on itself. The slab was cut from the crystal at rev-vdW-DF2's lattice (a = 4.230 Å), and is 6.4 Å thick, with its lowest 50% of atoms held and N and Ti outermost. In rev-vdW-DF2 it had the lowest surface energy of 6 endings with the film's own formula, of 6 low-index faces that aren't polar, each in its smallest cell. In rev-vdW-DF2's tests of this slab with Cl, CO and an adatom, a finer k-mesh than the energies' moved an energy of adsorption by up to 0.03 eV (1.4%), a wider cell (where the site was the same) by 0.010 eV (0.5%), and more held layers by 0.12 eV (6.2%), where the percentages are of those energies' mean size. Its low work function can bring the program's warning of density in the vacuum, but 7.5 Å more vacuum moved the energies of NH₃, NH₂ and Br by under 0.001 eV (0.1% of their binding). Vibrations are taken on a rigid slab, so by the reduced mass the stretch of a bond to one of its N, other than H's, can be a quarter or more too low.", "method": "Plane-wave PAW DFT. rev-vdW-DF2 made the structures and vibrations, from starts that learned potentials proposed, and r²SCAN+rVV10, optB88-vdW and RPBE are single points on those structures. optB88-vdW is close kin to rev-vdW-DF2, so their agreement shows little, and RPBE has no dispersion, so it binds large fragments too weakly. A star marks what is adsorbed. Each fragment is alone in its cell on a clean face, where a film that grows is crowded and rough. Energies are electronic, with no zero-point energy unless they say so. The slab is Ti48N48, with its lowest 48 atoms held, in a cell of 1.07 nm² by 25 Å, with a dipole correction. Its k-mesh is 2×2 shifted for structures and 3×3 for energies, which are extrapolated from a Gaussian smearing of 0.2 eV. Each energy had a search for lower electronic states. rev-vdW-DF2's also tested for a magnet, and the other methods have spin only where it found one. Free molecules and solids were relaxed in rev-vdW-DF2 too, in cells and meshes of their own, and each method has one cutoff for them and the slab. Atoms count as bonded within 1.22 times the sum of their covalent radii plus 0.1 Å, and hollows of different stacking aren't told apart. Wavenumbers are with the slab held still, so by the reduced mass the stretch of a bond to one of its atoms is too low, by up to about half where that atom is much the lighter.", "search": "The learned potential PET-MAD relaxed 112 starts, which were made by docking it at random sites. It then tried 96 changes to the lowest. Another learned potential relaxed 144 more starts. DFT relaxed 2 of the proposed structures.", "known_errors": ["Against 9 binding energies of H, O and small molecules on Ru, Rh and Ir, derived from measurements, the mean absolute error was 0.33 eV (29% of the mean size) in rev-vdW-DF2, 0.49 (43%) in r²SCAN+rVV10, 0.33 (29%) in optB88-vdW and 0.29 (25%) in RPBE. In rev-vdW-DF2, all of them were too strong. RPBE's error is mostly that of NH₃ and two alkanes, which it binds too weakly or not at all. In rev-vdW-DF2, 7 differences between them of over 0.2 eV (0.61 on average) were 25% off, and 100% had the right sign. So rev-vdW-DF2 missed our pass mark (0.2 eV and 25%, with differences under 50% off and 85% right in sign). Trends between faces are barely tested. No measured case had a halogen, a precursor or a large ligand, or was on Mo or a compound.", "In all 26 whole reactions that were checked against tabulated enthalpies (of metal halides, carbonyls and RuO₄), all four methods put the way from the gaseous precursor to the film too far uphill, by a mean 1.6 to 1.9 eV a molecule (47% to 57% of the mean size). Their spread doesn't show this error, and how it's shared among the steps is unknown.", "A random 75 early fragments were searched again, about three times as hard and from another seed. In rev-vdW-DF2 that found a state over 0.1 eV lower (3% of a mean formation energy) in 6 of them, by at most 0.8 eV. The larger ones among them had had about 50 to 65 starts on PET-MAD, where later ones have 112."], "first_starts_that_became_something_else_on_PET-MAD": {"TiCp(NH)Cl* + H*": 60, "Ti(NH2)CpCl*": 21, "TiCp(NH)* + HCl*": 4, "Ti(NH2)(Cp)* + Cl*": 4, "others": 11}, "run_times": ["a search for a fragment's poses with the learned potential PET-MAD (111 atoms): 1,052 s on 16 vCPUs (Intel Xeon).", "relaxations with a learned potential, and not DFT (111 atoms): 32 s on one shared H100.", "rev-vdW-DF2 relaxation of a slab, 3 runs (96 to 111 atoms): 72 to 906 s each on 16 vCPUs (Intel Xeon).", "rev-vdW-DF2 single point on a slab, with a search for lower electronic states, 2 runs (96 atoms): 53 to 339 s each on 16 vCPUs (AMD EPYC, Intel Xeon).", "r²SCAN+rVV10 single point on a slab, with a search for lower electronic states (96 atoms): 141 s on 16 vCPUs (AMD EPYC).", "optB88-vdW single point on a slab, with a search for lower electronic states (96 atoms): 53 s on 16 vCPUs (AMD EPYC).", "RPBE single point on a slab, with a search for lower electronic states (96 atoms): 125 s on 16 vCPUs (Intel Xeon)."]}